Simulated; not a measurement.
{"formula": "Sc2ZrSnN", "space_group": "P4/mmm", "property": "relaxed structure and formation energy", "method": {"name": "r²SCAN", "program": "dft", "known_error": "On compounds other than oxides and halides in our tests, it missed measured formation enthalpies by 0.06 eV per atom and volumes by 1.6% on average. Its competing phases and elements may have used any of our builds. Put on one zero, their energies agreed within 0.13 meV per atom in nine of ten, but about one magnetic run in fifty ended in another state."}, "notes": ["A learned potential took the relaxation's first steps, and DFT finished it. No distortion of lower symmetry was looked for, except any that an order of spins or orbitals brings, so the crystal may be unstable against one.", "The values with spin–orbit coupling rest on a further run, with no atom moved. All the others leave it out.", "The hull is built from a list of measured and predicted phases of these elements, in the same method. Most of those were relaxed by a learned potential and then loosely by DFT, which in a few left the potential's cell as it was.", "In our tests the cohesive energies of 22 transition metals missed by 0.4 eV per atom on average, and a compound carries its elements' errors in proportion.", "The states at the Fermi level are averaged over about 0.1 eV.", "Our list of phases has no other structure of this formula, so none was compared."], "structure": {"cell": {"a": 4.419, "c": 4.556}, "sites": [["Sc", "2e", 0, 0.5, 0.5], ["Zr", "1a", 0, 0, 0], ["Sn", "1c", 0.5, 0.5, 0], ["N", "1b", 0, 0, 0.5]], "relaxed_in": "r²SCAN", "before_relaxation": {"source": "a calculated one from the Alexandria database", "space_group": "P4/mmm", "cell": {"a": 4.441, "c": 4.572}, "sites": [["Sc", "2e", 0, 0.5, 0.5], ["Zr", "1a", 0, 0, 0], ["Sn", "1c", 0.5, 0.5, 0], ["N", "1b", 0, 0, 0.5]]}}, "values": {"formation_energy_eV_per_atom": -1.162, "energy_above_hull_meV_per_atom": 92, "cohesive_energy_eV_per_atom": 5.52, "band_gap_eV": 0.0, "states_at_fermi_level_per_eV_per_atom": 0.83, "unenhanced_sommerfeld_coefficient_mJ_per_K2_per_mol_of_atoms": 1.96, "density_g_per_cm3": 5.86, "volume_Å3_per_atom": 17.79, "magnetic_order": "none", "formation_energy_with_spin_orbit_eV_per_atom": -1.163, "band_gap_with_spin_orbit_eV": 0.0, "states_at_fermi_level_with_spin_orbit_per_eV_per_atom": 0.83, "dimensions_of_bonding": 3, "is_polar": false, "nearest_neighbours_Å": {"Sc–N": 2.21, "Zr–N": 2.28, "Zr–Sn": 3.12}, "neighbours": {"Sc": "2 N at 2.21 Å (180° apart), 4 Sc at 3.12 Å, 4 Zr at 3.17 Å and 4 Sn at 3.17 Å", "Zr": "2 N at 2.28 Å (180° apart), 4 Sn at 3.12 Å and 8 Sc at 3.17 Å", "Sn": "4 Zr at 3.12 Å and 8 Sc at 3.17 Å [cuboctahedron]", "N": "4 Sc at 2.21 Å and 2 Zr at 2.28 Å [NSc₄Zr₂ octahedron]"}, "lowest_mixture_of_other_formulas": [{"formula": "Sc3SnN", "space_group": "Pm-3m", "share_of_atoms": 0.538, "formation_energy_eV_per_atom": -1.293, "structure_is_from": "OQMD"}, {"formula": "Zr5Sn3", "space_group": "P6_3/mcm", "share_of_atoms": 0.246, "formation_energy_eV_per_atom": -0.633, "structure_is_from": "the Materials Project"}, {"formula": "Sc5ZrN6", "space_group": "C2/m", "share_of_atoms": 0.185, "formation_energy_eV_per_atom": -2.178, "structure_is_from": "Alexandria"}, {"formula": "Zr", "share_of_atoms": 0.031}], "energy_above_that_mixture_meV_per_atom": 92}, "notes_on_the_results": {"notes": ["The formation energy is relative to hcp Sc (ferromagnetic in r²SCAN, unlike the real metal; the moments lower that metal by about 40 meV per Sc atom), ω-Zr (lower in r²SCAN than its usual form), grey Sn and N₂ molecules.", "No lower state came from starting with parallel or opposed spins."]}, "run_times": {"relaxation_and_ground_state": ["The learned potential PET-MAD, first guess at the structure, which DFT may not use (5 atoms): 12 s on 4 vCPUs (AMD EPYC).", "r²SCAN single point, 19 runs: from 7 s (5 atoms, 5×5×5 k-mesh, spin-polarised) to 75 s (10 atoms, 192 k-points, spin-polarised, light settings) on 4 vCPUs, summing to 7.5 min.", "r²SCAN single point (10 atoms, 200 k-points, spin-polarised, light settings): 8 s on 16 vCPUs (Intel Xeon).", "r²SCAN relaxation, 2 runs (5 atoms): 12 s (400 k-points, 4 steps) and 17 s (972 k-points, 5 steps) on 4 vCPUs (Intel Xeon).", "r²SCAN single point with band energies (5 atoms, 490 k-points, bands at 224 k-points): 10 s on 4 vCPUs (Intel Xeon).", "r²SCAN single point with density of states (5 atoms, 250 k-points, 2,000-point k-mesh for the density of states): 12 s on 4 vCPUs (Intel Xeon).", "r²SCAN+SOC single point with density of states (5 atoms, 250 k-points, 2,000-point k-mesh for the density of states): 12 s on 16 vCPUs (Intel Xeon).", "Together these used 39 vCPU-minutes."]}}